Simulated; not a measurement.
{"formula": "Ba2Cr3As2O2", "space_group": "I4/mmm", "property": "electric field gradients and quadrupole couplings", "method": {"name": "r²SCAN", "program": "dft", "known_error": "In our tests on 74 crystals, none a known magnet or with a U, 83 quadrupole couplings lay typically 10% from the measured ones, but small ones can be far off, and in four salts with nearly degenerate d orbitals Fe's Mössbauer splittings were mostly 1.6 to 3 times too large."}, "notes": ["The gradients are for atoms at rest. Vzz is the tensor's principal value of largest size. A coupling is the size of eQVzz/h, for the isotope's tabulated quadrupole moment Q (Stone, IAEA, INDC(NDS)-0833, 2021). A site's number counts its element's sites in the structure's order.", "The gradients are those of the magnetic state, whose order, uneven filling of the orbitals or slight distortion can give a site a gradient or an asymmetry that the structure's symmetry forbids. Where it makes a site's atoms differ, the largest is given. An NQR line leaves out the hyperfine field of that order, which would split it.", "The remaining notes are on the crystal's structure and ground state.", "r²SCAN can give a metal moments that are too large, or that the real one lacks, and can choose the wrong order.", "r²SCAN's large moments on Cr made several metals' volumes over 5% too large in our tests.", "r²SCAN puts the magnetic metals Cr, Fe and Co too low in energy beside many of their compounds, so this crystal's energy above the hull may be too high."], "values": {"sites": {"Ba": {"Vzz_1e21_V_per_m2": -7.88, "asymmetry": 0.01, "isotope": "137Ba", "quadrupole_coupling_size_MHz": 45.0, "highest_NQR_line_MHz": 22.5}, "Cr1": {"Vzz_1e21_V_per_m2": 5.57, "asymmetry": 0.02, "isotope": "53Cr", "quadrupole_coupling_size_MHz": 20.2, "highest_NQR_line_MHz": 10.1}, "Cr2": {"Vzz_1e21_V_per_m2": 1.62, "asymmetry": 0.35, "isotope": "53Cr", "quadrupole_coupling_size_MHz": 5.86, "highest_NQR_line_MHz": 2.99}, "As": {"Vzz_1e21_V_per_m2": 2.22, "asymmetry": 0.01, "Vzz_axis": "along c", "isotope": "75As", "quadrupole_coupling_size_MHz": 16.7, "highest_NQR_line_MHz": 8.34}, "O": {"Vzz_1e21_V_per_m2": 5.71, "asymmetry": 0.76, "isotope": "17O", "quadrupole_coupling_size_MHz": 3.53, "highest_NQR_line_MHz": 0.972}}}, "structure": {"cell": {"a": 4.089, "c": 20.634}, "sites": [["Ba", "4e", 0, 0, 0.4109], ["Cr", "2a", 0, 0, 0], ["Cr", "4d", 0, 0.5, 0.25], ["As", "4e", 0, 0, 0.1768], ["O", "4c", 0, 0.5, 0]], "relaxed_in": "r²SCAN", "starting_structure": "a calculated one from the Open Quantum Materials Database"}, "ground_state": {"method": "r²SCAN", "program": "dft", "energy_above_hull_meV_per_atom": 17, "magnetic_order": "antiferromagnetic"}, "notes_on_the_results": {"notes": ["By Löwdin's projections, As's p orbital along the axis of Vzz holds 1.33 electrons, and the two across it 1.33 each on average. These counts move charge from anions to cations, so they compare only between sites with like neighbours, and to about 0.03 electron. So small an imbalance says little about the gradient.", "At Ba, Cr1, Cr2 and O, a coarser mesh of k-points may change the gradient by up to a quarter, or by 0.04 × 10²¹ V/m² where it is small."]}, "run_times": {"this_property": ["r²SCAN single point with electric field gradients, 2 runs (18 atoms, spin-polarised): 30 s (280 k-points) and 41 s (624 k-points) on 16 vCPUs (AMD EPYC).", "r²SCAN single point (18 atoms, 288 k-points, spin-polarised): 54 s on 16 vCPUs (AMD EPYC).", "Together these used 33 vCPU-minutes."]}}